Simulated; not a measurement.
{"film": "IrAl", "face": "IrAl(110)", "precursor": "Ir(CH2CHCH2)(CO)3", "co_reactants": ["Al(N(CH3)2)3", "H2"], "about": "A calculated cycle of thermal atomic layer deposition (ALD), in growth on one face of the film itself, so it says nothing of nucleation on another material. Its values are calculated, and use a measurement only where they say so. The precursor and the process may never have been tried, and volatility wasn't calculated. * marks an adsorbed species, (g) a gas and (s) a solid. Formulas show which atoms are joined, and no multiple bonds.", "caveat": "In rev-vdW-DF2's tests of this slab with Cl, CO and an adatom, a finer k-mesh than the energies' moved an energy of adsorption by up to 0.04 eV (2.2%), a wider cell (where the site was the same) by 0.02 eV (1.0%), and more held layers by 0.08 eV (4.1%), where the percentages are of those energies' mean size.", "series": ["Thermal ALD on IrAl(110) with Al(N(CH3)2)3 and then H2, in which the metal's precursor changes", "Thermal ALD on IrAl(110) from Ir(CH2CHCH2)(CO)3, in which the co-reactant changes", "Thermal ALD from Ir(CH2CHCH2)(CO)3 and Al(N(CH3)2)3 and then H2, in which the film or its face changes"], "conditions": "Ir(CH2CHCH2)(CO)3 at 10 Pa for 2 s, then Al(N(CH3)2)3 at 100 Pa for 10 s, then H2 at 100 Pa for 10 s, each followed by 5 s in vacuum. Single Al(N(CH3)2)3 units are in equilibrium with larger molecules, which are taken to land as such units with no barrier.", "method": {"slab": "The slab was cut from the crystal at rev-vdW-DF2's lattice (a = 3.006 Å), and is 6.5 Å thick, with its lowest 50% of atoms held and Al and Ir outermost. In rev-vdW-DF2 it had the lowest surface energy, by only 1 to 3%, of 8 endings of 5 low-index faces that aren't polar, each in its smallest cell, at chemical potentials midway between those of the film's equilibria with its two neighbouring solids.", "dft": "Plane-wave PAW DFT in our DFT code. Each adsorbed fragment and each step was calculated alone on a slab about 11 to 14 Å wide. Learned potentials proposed poses and paths, and rev-vdW-DF2 gave the structures and the adsorbates' harmonic vibrations. r²SCAN+rVV10, optB88-vdW and RPBE are single points on those. optB88-vdW is close kin to rev-vdW-DF2, so their agreement shows little. RPBE has no dispersion, and can leave a molecule unbound on those structures, which acts as a false barrier to its landing, so its kinetics means little for bulky precursors.", "network": "The steps were listed by rule: the loss of each ligand, the scissions of small fragments, chosen transfers of H and of ligands, and the ways to volatile products. A step outside that list may be faster. A metal complex or silane that any of our cycles doses is taken only in the pose in which it lands, even where a step makes it on the face. Some have a form that is lower by 0.2 to about 2 eV, so such a step can be far too slow. A larger ligand breaks down only by the one or two routes that a rough search with the learned potential PET-MAD found easiest, and takes H in one order. That choice matters: for one Ru precursor, adding other cycles' carbon fragments cut the growth 7 to 600 times, and the precursor's own deposition thousands of times. The co-reactant by itself runs on all this cycle's steps, which depend on the precursor's ligands, so its own deposit, and whether growth counts as self-limited, can differ greatly between cycles on one face.", "rates": "Harmonic transition-state theory, on the adsorbates' own modes less a saddle's lowest, with those under 50 cm⁻¹ raised to that, and ideal gases with their full entropy. There's no tunnelling, and equivalent paths count once. Diffusion and a molecule's landing in its adsorbed state are assumed to have no barrier. An atom joins or leaves a solid, with no barrier, as a bare adatom. On a flat face a lone one usually lies well above the solid, so the last ligand may leave more easily at a real step or island. A metal atom can also do so with one of the face's O, as at a kink, and in a further run with one halogen. Either can give etching, which may or may not be real. Where DFT's layers of a compound film's own elements, or of Al or Zn, gather into islands, atoms also pass straight between those and the solids, which can speed etching as well as growth, though a step's values are a lone adatom's. Other atoms first have to leave theirs.", "simulation": "Our own mean-field rate equations, with 15 sites a nm² and nothing fitted to measurements, ran from the clean face for up to 100 cycles. Residues can go on building up for thousands, so even a growth that isn't marked as still changing may later fall, or stop. By-products never return, one with a metal, Si or B but no C or H leaves no faster than its vapour pressure in that functional allows (where it isn't also a reactant, and the calculated solids and 100 Pa of O2 can make it up; RPBE's is often many powers of ten above the others', and can give false etching), and the face keeps its structure. In a cycle, residues stay on top and block the face, and a solid that their chemical potentials favour is only noted. The precursor was also run by itself, on the steps that all its cycles on this face share, and once more with its metal's carbides, nitrides, oxides and phosphides free to grow and one atomic layer of the film within reach. Any carbon of its own can also become graphite, with no barrier, in a third such run, and in no other. In those three its own O, and its N except on a nitride, are crowded as its other fragments are. No other solid has a surface of its own, so the model can miss the growth of an oxide that ends a real window. The cycles ended sooner only where they repeated exactly, or were very slow to integrate. Any others are marked as still changing if their deposit varied by over 5% plus 0.005 atoms a nm² in the last 30, unless they swing. A swing's mean can depend on the time steps. The metal and each calculated compound of the film's two elements can grow, with no barrier to nucleation or to mixing, though a bare metal atom reaches a compound only through its pure solid, and one atomic layer of the earlier film can react in each cycle, or in the whole of a reactant's run by itself. Many windows rest on that depth. Bare foreign adatoms that are under 1e-20 a site name no solid, unless the face also holds islands of them, or bare carbon chains.", "crowding": "A fragment's binding weakens as in DFT's layers of it, or of one with the same two or more atoms other than H, and steeply beyond the densest, which a small cell can make too sharp for a large ligand. Any other, and NH3, is raised by the layer's spreading pressure times its van der Waals footprint, and if it's volatile by at most its binding. Any attraction in DFT's layers is left out, unless single atoms gather into islands. A gas with a calculated vapour pressure counts as volatile above 1e-4 Pa, a sharp switch that can itself start or stop the growth. Only this cycle's own layers lend their curves, so another cycle on this face may crowd the same fragment differently. A molecule that may lie on top of the layer takes almost no room, so one that evaporates slowly can pile up past a layer. A metal complex's saddle is raised as its reactants are, and any other by the mean of its two sides. There are no hydrogen bonds between unlike species, so NH3 and H2O are hindered too much. In 5678 of our rev-vdW-DF2 calculations of a fragment or a saddle in a layer of another, made after this rule was chosen, the mean rise was 0.52 eV, and 0.80 eV by this rule, whose mean error was 0.50 eV (77% of the rises' mean size). 40% of those layers were of O, CO, Cl or F, and 75% on pure metals. A full layer can jam, since a step's products need their whole size in it, which can give a false lack of growth. Growth can be very sensitive to those sizes: making one residue 7% smaller cut one cycle's a hundredfold, and giving fragments that differ only in H their own sizes, in place of one, moved some onsets by over 200 K, in several functionals alike. The model also assumes that H crowds only H, that bare metal atoms crowd only each other, that a co-reactant's own O, N, halogen, Si, B, Al or Zn species crowd only each other (but for O beside a halide or oxide precursor), and that all the rest crowd each other. In DFT's layers those groups do crowd each other. The assumption stands in for a real layer's defects and for reactions on top of it, so the groups' amounts can add up to more than a real face holds. One further run has a single group. Where a layer was calculated in two cells, and its lone fragment binds more strongly in the wider one than in the narrower, that gain is left out, as is any smaller repulsion."}, "checks_against_measurements": ["This model missed our pass mark against published processes (70% of each outcome right, and temperatures within 50 K, better than guessing their median and 75% in order). So did an earlier version, whose cases guided its changes. It ran at its own doses, on flat faces, and is fitted to no case, but wasn't built blind to any. Growth counted, self-limited or not, at any temperature that the paper tried, unless one foreign solid stayed favoured. The figures are rev-vdW-DF2's. Its new cases are too few for a pass. Of 6 processes that grew the metal, it grew it in 3, but all of those are just old cases with one more dose. In 6 that grew an oxide or a nitride, it grew no metal, but nothing else either. For 7 precursors, its temperatures of decomposition were a mean 219 K from the published ones (42% of the absolute temperature; +162 K with its sign), or 120 K (23%; +40 K) if their carbon can become graphite, against 85 K for guessing their median. Many of the published ones are only upper bounds, and one is disputed. On the old cases, which are no test of the changes, it grew the metal in 19 of the 24 that did (RPBE in 4, and rev-vdW-DF2 in 2 if every adsorbate crowds every other), and wrongly in 3 of the 11 that didn't. It was off by 78 K (16%; +58 K) in 18 lowest reported temperatures of growth, against 47 K for guessing, and by 267 K (50%; +255 K) in 8 of decomposition, or 126 K (24%; +37 K) with graphite, against 86 K. Temperatures outside 50 to 650 °C count as those ends, and without graphite 9 of the 15 precursors didn't decompose below 650 °C. Most of the processes that grew the metal burn the ligands of Ru, Rh or Ir, and none confirms the model's growth from a chloride, or of a silicide or an aluminide.", "Against the tabulated enthalpies of 26 whole reactions of 12 precursors (halides, carbonyls and RuO₄), for each molecule of precursor, the mean absolute error was 1.57 eV (47% of the mean size) in rev-vdW-DF2, 1.59 (47%) in r²SCAN+rVV10, 1.94 (57%) in optB88-vdW and 1.76 (52%) in RPBE. Every one was too far uphill in every method, so the methods' spread doesn't show this error. VASP repeated three of them in all but RPBE, and was a further 0.05 to 0.36 eV uphill (2% to 13% of the error). In rev-vdW-DF2, 93 differences between them of over 0.3 eV (5.1 on average) were 15% off, and 95% had the right sign. So rev-vdW-DF2 missed our pass mark (0.5 eV and 15%). For 3 that burn two precursors' ligands, the mean absolute error was 5.53 eV (8.9% of the mean size) in rev-vdW-DF2, 4.46 (7.1%) in r²SCAN+rVV10, 5.67 (9.1%) in optB88-vdW and 4.88 (7.8%) in RPBE. So rev-vdW-DF2 missed our pass mark (the same).", "Against 15 barriers of small molecules on Ru, Rh, Ir and NiAl, derived from measurements (three are those of functionals that match molecular beams, one of them RPBE), the mean absolute error was 0.41 eV (46% of the mean size) in rev-vdW-DF2, 0.50 (55%) in r²SCAN+rVV10, 0.35 (39%) in optB88-vdW and 0.16 (18%) in RPBE. On average rev-vdW-DF2 put the 7 from the gas 0.56 eV (77%) too low, the 5 splittings on the surface 0.29 eV (31%) too low and the 3 recombinations 0.28 eV (22%) too high. In rev-vdW-DF2, 29 differences between them of over 0.2 eV (0.87 on average) were 58% off, and 86% had the right sign. So rev-vdW-DF2 missed our pass mark (0.2 eV and 25%, with differences under 50% off and 85% right in sign). RPBE met it. Trends between faces are barely tested. No measured case had a halogen, a precursor or a large ligand, or was on Mo or a silicide.", "Against 9 binding energies of H, O and small molecules on Ru, Rh and Ir, derived from measurements, the mean absolute error was 0.33 eV (29% of the mean size) in rev-vdW-DF2, 0.49 (43%) in r²SCAN+rVV10, 0.33 (29%) in optB88-vdW and 0.29 (25%) in RPBE. In rev-vdW-DF2, all of them were too strong. RPBE's error is mostly that of NH₃ and two alkanes, which it binds too weakly or not at all. In rev-vdW-DF2, 7 differences between them of over 0.2 eV (0.61 on average) were 25% off, and 100% had the right sign. So rev-vdW-DF2 missed our pass mark (0.2 eV and 25%, with differences under 50% off and 85% right in sign). Trends between faces are barely tested. No measured case had a halogen, a precursor or a large ligand, or was on Mo or a compound."], "this_network": {"fragments": 88, "steps": {"with a saddle": 139, "with an estimated top": 3}, "layers": 20}, "how_steps_are_given": "Each functional's list is the reaction energy and the barrier (electronic, in eV), and log10 of the rate constant per second at 200, 300 and 400 °C. All are for the bare face, and count from reactants that lie apart, so crowding changes them. A rate is the constant times each reactant's coverage, and a landing's is for one site at its dose's pressure. The bonds and the prefactor are rev-vdW-DF2's, and the prefactor goes with the electronic barrier at 300 °C. The lists of fastest steps rank only scissions, chosen transfers and desorption, and not additions or most other reverse steps, which may be faster.", "cycle": {"simulation": "rev-vdW-DF2's at 325 °C", "outcome": "self-limited growth", "its last cycle's balance for each Ir atom, to two figures, without traces but with side reactions, which an endless supply of gas can make huge": "0.2 [Al(N(CH3)2)3]2(g) + 0.83 Al(N(CH3)2)3(g) + Ir(CH2CHCH2)(CO)3(g) → 0.06 IrAl3(s) + 0.93 IrAl(s) + 0.093 Al(CH2CHCH2)(N(CH3)2)2(g) + 0.11 CH3CHCH2(g) + 2.7 CH3NCH2(g) + 0.59 C2H4(g) + 0.71 C2H2(g) + 0.82 HCN(g) + 3 CO(g) + 2.2 H2(g) + 0.62 CH4(g)", "route": "One closed route along that cycle's net flows, for one unit of IrAl. Others run beside it, so its net reaction needn't be the balance. On balance this route takes up no H2.", "net": {"reaction": "Al(N(CH3)2)3(g) + Ir(CH2CHCH2)(CO)3(g) → IrAl(s) + 3 CH3NCH2(g) + 3/2 C2H4(g) + 3 CO(g) + H2(g)", "electronic energy, and free energy at 200, 300 and 400 °C with each gas at 1 bar, in eV": {"rev-vdW-DF2": [4.58, -0.65, -1.6, -2.55], "r²SCAN+rVV10": [4.95, -0.27, -1.23, -2.17], "optB88-vdW": [4.6, -0.63, -1.58, -2.52], "RPBE": [3.53, -1.7, -2.65, -3.59]}, "agreement": "The functionals agree on the sign at 300 °C, where they differ by up to 1.42 eV, or 80% of its mean size.", "by_other_methods": {"about": "Enthalpy at 298 K, partly from measurement. The gases and the solid's free atoms are in each method, in Gaussians, with rev-vdW-DF2's vibrations. The atoms condense by their elements' measured enthalpies of sublimation (CRC Handbook, 2000), and a compound forms from its elements in rev-vdW-DF2. It has no spin–orbit coupling, whose lowering of a heavy atom would put deposition further downhill. No rate or simulation uses it. Against the tabulated enthalpies of 12 reductions of gaseous halides and oxides by H₂, the mean absolute error was 0.46 eV (20% of the mean size) in ωB97M-V, 0.55 (23%) in ωB97M(2) and 0.35 (15%) in CCSD(T). So ωB97M-V missed our pass mark (0.5 eV and 15%). On the 26 reactions by which the slabs' methods were checked, the mean absolute error was 0.72 eV (21% of the mean size) in ωB97M-V, 0.85 (25%) in ωB97M(2) and 0.32 (9.4%) in CCSD(T). On the 3 that burn ligands, the mean absolute error was 1.68 eV (2.7% of the mean size) in ωB97M-V, 1.68 (2.7%) in ωB97M(2) and 0.32 (2.1%) in CCSD(T) (on the 1 that gave a value). No scored case had Rh or Ir.", "enthalpy_at_25_°C_eV": {"CCSD(T)": 3.6, "ωB97M-V": 3.56, "ωB97M(2)": 4.41}}}, "doses": [{"dose": "Ir(CH2CHCH2)(CO)3", "sum": "Ir(CH2CHCH2)(CO)3(g) + Al* → IrAl(s) + CHCHCH* + 3 CO(g) + H2(g)", "steps": [{"step": "Ir(CH2CHCH2)(CO)3(g) → Ir(CH2CHCH2)(CO)3*", "rev-vdW-DF2": [-3.61, 0.0, 3.7, 3.6, 3.6], "r²SCAN+rVV10": [-4.06, 0.0, 3.7, 3.6, 3.6], "optB88-vdW": [-3.5, 0.0, 3.7, 3.6, 3.6], "RPBE": [-1.69, 0.0, 3.7, 3.6, 3.6]}, {"step": "Ir(CH2CHCH2)(CO)3* → Ir(CO)3* + CH2CHCH2*", "rev-vdW-DF2": [-0.46, 0.47, 9.1, 10.0, 10.6], "r²SCAN+rVV10": [-0.47, 0.56, 8.2, 9.2, 9.9], "optB88-vdW": [-0.42, 0.36, 10.3, 10.9, 11.4], "RPBE": [-0.65, 0.27, 11.2, 11.7, 12.1], "bonds_at_the_saddle": "Ir–C 3.47 Å", "log10_prefactor": 14.1}, {"step": "Ir(CO)3* → Ir(CO)2* + CO*", "rev-vdW-DF2": [-0.51, 0.12, 11.4, 11.6, 11.8], "r²SCAN+rVV10": [-0.62, 0.09, 11.7, 11.9, 12.0], "optB88-vdW": [-0.56, 0.11, 11.5, 11.7, 11.9], "RPBE": [-0.68, 0.1, 11.6, 11.8, 12.0], "bonds_at_the_saddle": "Ir–C 2.55 Å", "log10_prefactor": 12.7}, {"step": "Ir(CO)2* → Ir(CO)* + CO*", "rev-vdW-DF2": [0.03, 0.57, 6.6, 7.6, 8.3], "r²SCAN+rVV10": [0.0, 0.54, 6.9, 7.8, 8.5], "optB88-vdW": [0.04, 0.63, 5.9, 7.1, 7.8], "RPBE": [0.02, 0.74, 4.8, 6.1, 7.0], "bonds_at_the_saddle": "Ir–C 2.59 Å", "log10_prefactor": 12.6}, {"step": "CH2CHCH2* → CH2CHCH* + H*", "rev-vdW-DF2": [0.25, 0.9, 4.9, 6.3, 7.4], "r²SCAN+rVV10": [0.22, 0.88, 5.1, 6.5, 7.5], "optB88-vdW": [0.27, 0.94, 4.4, 6.0, 7.1], "RPBE": [0.29, 0.93, 4.6, 6.1, 7.2], "bonds_at_the_saddle": "C–H 1.45 Å", "log10_prefactor": 14.3}, {"step": "CH2CHCH* → CHCHCH* + H*", "rev-vdW-DF2": [-0.42, 0.36, 10.5, 11.0, 11.4], "r²SCAN+rVV10": [-0.5, 0.29, 11.3, 11.7, 11.9], "optB88-vdW": [-0.4, 0.44, 9.7, 10.3, 10.8], "RPBE": [-0.44, 0.38, 10.3, 10.9, 11.2], "bonds_at_the_saddle": "C–H 1.51 Å", "log10_prefactor": 14.2}, {"step": "Ir(CO)* → Ir* + CO*", "rev-vdW-DF2": [0.16, 0.66, 5.6, 6.8, 7.7], "r²SCAN+rVV10": [0.14, 0.62, 6.0, 7.2, 8.0], "optB88-vdW": [0.18, 0.73, 4.9, 6.2, 7.2], "RPBE": [0.21, 0.85, 3.6, 5.1, 6.2], "bonds_at_the_saddle": "Ir–C 2.38 Å", "log10_prefactor": 12.6}, {"step": "CO* → CO(g)", "times": "3", "rev-vdW-DF2": [2.19, 2.19, -6.7, -2.8, -0.1], "r²SCAN+rVV10": [2.42, 2.42, -9.0, -4.7, -1.7], "optB88-vdW": [2.11, 2.11, -5.8, -2.0, 0.6], "RPBE": [1.85, 1.85, -3.1, 0.2, 2.5], "log10_prefactor": 16.5}, {"step": "2 H* → H2*, with no saddle by assumption", "note": "Many starts of H2* fell apart as they relaxed on the learned potential PET-MAD, so the simulation lets it split and rejoin with no saddle, beside any path that has one. DFT didn't test that.", "reaction_energy_eV": {"rev-vdW-DF2": 1.2, "r²SCAN+rVV10": 1.43, "optB88-vdW": 1.09, "RPBE": 1.04}}, {"step": "H2* → H2(g)", "rev-vdW-DF2": [0.04, 0.04, 11.7, 11.6, 11.5], "r²SCAN+rVV10": [0.04, 0.04, 11.7, 11.6, 11.5], "optB88-vdW": [0.06, 0.06, 11.5, 11.5, 11.4], "RPBE": [-0.01, 0.0, 12.2, 12.0, 11.9], "log10_prefactor": 11.9}, {"step": "Ir* → Ir(s)", "reaction_energy_eV": {"rev-vdW-DF2": -1.71, "r²SCAN+rVV10": -1.82, "optB88-vdW": -1.55, "RPBE": -1.53}}, {"step": "1/3 Ir(s) + Al* → 1/3 IrAl3(s)", "times": "3", "reaction_energy_eV": {"rev-vdW-DF2": 0.01, "r²SCAN+rVV10": -0.05, "optB88-vdW": 0.0, "RPBE": -0.2}}, {"step": "1/2 IrAl3(s) → 1/2 IrAl(s) + Al*", "times": "2", "reaction_energy_eV": {"rev-vdW-DF2": -0.5, "r²SCAN+rVV10": -0.49, "optB88-vdW": -0.49, "RPBE": -0.29}}]}, {"dose": "Al(N(CH3)2)3", "sum": "Al(N(CH3)2)3(g) + CHCHCH* → Al* + 3 CH3NCH2(g) + 3 H2(g) + 3/2 C2*", "steps": [{"step": "Al(N(CH3)2)3(g) → Al(N(CH3)2)3*", "rev-vdW-DF2": [-2.97, 0.0, 1.7, 3.3, 4.4], "r²SCAN+rVV10": [-3.18, 0.0, 0.6, 2.4, 3.6], "optB88-vdW": [-3.14, 0.0, 1.0, 2.7, 3.9], "RPBE": [-1.1, 0.0, 4.8, 4.8, 4.7]}, {"step": "Al(N(CH3)2)3* → Al(N(CH3)2)2* + N(CH3)2*", "rev-vdW-DF2": [-0.18, 0.78, 3.8, 5.2, 6.2], "r²SCAN+rVV10": [-0.28, 0.6, 5.7, 6.9, 7.6], "optB88-vdW": [-0.03, 0.97, 1.8, 3.6, 4.9], "RPBE": [-0.06, 0.95, 1.9, 3.7, 5.0], "bonds_at_the_saddle": "Al–N 2.47 Å", "log10_prefactor": 12.1}, {"step": "Al(N(CH3)2)2* → Al(N(CH3)2)* + N(CH3)2*", "rev-vdW-DF2": [0.54, 0.99, 3.8, 5.6, 6.9], "r²SCAN+rVV10": [0.43, 0.93, 4.5, 6.2, 7.3], "optB88-vdW": [0.66, 1.06, 3.1, 5.0, 6.4], "RPBE": [0.31, 0.82, 5.7, 7.1, 8.2], "bonds_at_the_saddle": "Al–N 2.62 Å", "log10_prefactor": 14.3}, {"step": "Al(N(CH3)2)* → Al* + N(CH3)2*", "rev-vdW-DF2": [0.85, 1.3, -2.2, 0.2, 1.8], "r²SCAN+rVV10": [0.92, 1.42, -3.4, -0.8, 1.0], "optB88-vdW": [0.9, 1.33, -2.5, -0.1, 1.6], "RPBE": [1.48, 1.9, -8.5, -5.0, -2.6], "bonds_at_the_saddle": "Al–N 2.62 Å", "log10_prefactor": 11.7}, {"step": "N(CH3)2* → CH3NCH2* + H*", "times": "3", "rev-vdW-DF2": [-0.54, 0.39, 9.7, 10.3, 10.7], "r²SCAN+rVV10": [-0.62, 0.3, 10.6, 11.0, 11.3], "optB88-vdW": [-0.45, 0.51, 8.4, 9.2, 9.8], "RPBE": [-0.44, 0.48, 8.8, 9.5, 10.0], "bonds_at_the_saddle": "C–H 1.42 Å", "log10_prefactor": 13.7}, {"step": "CH3NCH2* → CH3NCH2(g)", "times": "3", "rev-vdW-DF2": [1.66, 1.66, 1.4, 4.3, 6.3], "r²SCAN+rVV10": [1.86, 1.86, -0.7, 2.5, 4.8], "optB88-vdW": [1.61, 1.61, 1.9, 4.7, 6.7], "RPBE": [0.65, 0.65, 12.2, 13.1, 13.1], "log10_prefactor": 18.9}, {"step": "CHCHCH* → C2H2* + CH*", "rev-vdW-DF2": [0.21, 1.34, -0.8, 1.5, 3.2], "r²SCAN+rVV10": [0.02, 1.31, -0.5, 1.8, 3.4], "optB88-vdW": [0.35, 1.47, -2.3, 0.4, 2.2], "RPBE": [0.33, 1.5, -2.6, 0.1, 2.0], "bonds_at_the_saddle": "C–C 2.13 Å", "log10_prefactor": 13.3}, {"step": "2 CH* → C2H2*", "times": "1/2", "rev-vdW-DF2": [-1.17, 0.81, 3.3, 4.8, 5.9], "r²SCAN+rVV10": [-1.2, 0.86, 2.7, 4.4, 5.5], "optB88-vdW": [-1.25, 0.73, 4.1, 5.5, 6.5], "RPBE": [-1.05, 0.98, 1.5, 3.4, 4.7], "bonds_at_the_saddle": "C–C 2.18 Å", "log10_prefactor": 12.0}, {"step": "C2H2* → CHC* + H*", "times": "3/2", "rev-vdW-DF2": [0.52, 1.67, -2.4, 0.5, 2.6], "r²SCAN+rVV10": [0.47, 1.72, -2.9, 0.1, 2.2], "optB88-vdW": [0.55, 1.74, -3.1, -0.1, 2.0], "RPBE": [0.57, 1.69, -2.6, 0.3, 2.4], "bonds_at_the_saddle": "C–H 1.43 Å", "log10_prefactor": 15.2}, {"step": "CHC* → C2* + H*", "times": "3/2", "rev-vdW-DF2": [0.0, 1.06, 3.1, 4.9, 6.2], "r²SCAN+rVV10": [-0.06, 1.07, 3.0, 4.8, 6.1], "optB88-vdW": [0.0, 1.09, 2.7, 4.6, 5.9], "RPBE": [0.08, 1.14, 2.3, 4.2, 5.6], "bonds_at_the_saddle": "C–H 1.48 Å", "log10_prefactor": 14.2}, {"step": "2 H* → H2*, with no saddle by assumption", "times": "3", "values": "as above"}, {"step": "H2* → H2(g)", "times": "3", "values": "as above"}]}, {"dose": "H2", "sum": "3 H2(g) + 3/2 C2* → 3/2 C2H4(g)", "steps": [{"step": "H2(g) → H2*", "times": "3", "rev-vdW-DF2": [-0.04, 0.0, 5.8, 5.7, 5.7], "r²SCAN+rVV10": [-0.04, 0.0, 5.8, 5.7, 5.7], "optB88-vdW": [-0.06, 0.0, 5.8, 5.7, 5.7], "RPBE": [0.01, 0.01, 5.8, 5.7, 5.7]}, {"step": "H2* → 2 H*, with no saddle by assumption", "times": "3", "note": "Many starts of H2* fell apart as they relaxed on the learned potential PET-MAD, so the simulation lets it split and rejoin with no saddle, beside any path that has one. DFT didn't test that.", "reaction_energy_eV": {"rev-vdW-DF2": -1.2, "r²SCAN+rVV10": -1.43, "optB88-vdW": -1.09, "RPBE": -1.04}}, {"step": "C2* + H* → CHC*", "times": "3/2", "rev-vdW-DF2": [0.0, 1.05, 1.8, 3.7, 5.0], "r²SCAN+rVV10": [0.06, 1.13, 1.0, 3.0, 4.5], "optB88-vdW": [0.0, 1.1, 1.3, 3.3, 4.7], "RPBE": [-0.08, 1.05, 1.8, 3.7, 5.1], "bonds_at_the_saddle": "C–H 1.48 Å", "log10_prefactor": 13.0}, {"step": "CHC* + H* → CH2C*", "times": "3/2", "rev-vdW-DF2": [0.04, 1.1, 1.3, 3.3, 4.8], "r²SCAN+rVV10": [0.23, 1.21, 0.1, 2.4, 3.9], "optB88-vdW": [-0.04, 1.11, 1.2, 3.2, 4.7], "RPBE": [-0.1, 1.03, 2.0, 3.9, 5.3], "bonds_at_the_saddle": "C–H 1.39 Å", "log10_prefactor": 13.0}, {"step": "CH2C* + H* → CH2CH*", "times": "3/2", "rev-vdW-DF2": [0.0, 0.53, 6.5, 7.5, 8.2], "r²SCAN+rVV10": [-0.02, 0.53, 6.4, 7.4, 8.1], "optB88-vdW": [0.02, 0.54, 6.4, 7.4, 8.1], "RPBE": [-0.02, 0.65, 5.2, 6.4, 7.2], "bonds_at_the_saddle": "C–H 1.51 Å", "log10_prefactor": 12.1}, {"step": "CH2CH* + H* → C2H4*", "times": "3/2", "rev-vdW-DF2": [-0.05, 0.63, 5.7, 6.9, 7.7], "r²SCAN+rVV10": [0.02, 0.66, 5.5, 6.7, 7.6], "optB88-vdW": [-0.14, 0.66, 5.4, 6.7, 7.5], "RPBE": [-0.14, 0.64, 5.7, 6.9, 7.7], "bonds_at_the_saddle": "C–H 1.52 Å", "log10_prefactor": 12.5}, {"step": "C2H4* → C2H4(g)", "times": "3/2", "rev-vdW-DF2": [1.34, 1.34, 3.1, 5.4, 7.0], "r²SCAN+rVV10": [1.57, 1.57, 0.6, 3.3, 5.2], "optB88-vdW": [1.24, 1.24, 4.1, 6.3, 7.7], "RPBE": [0.69, 0.69, 10.0, 11.1, 11.9], "log10_prefactor": 17.2}]}]}, "competing_reactions": {"fastest_steps_of_each_reactant_and_ligand": {"Ir(CH2CHCH2)(CO)3*": [{"step": "Ir(CH2CHCH2)(CO)3* → Ir(CO)3* + CH2CHCH2*", "values": "as above"}, {"step": "Ir(CH2CHCH2)(CO)3* → Ir(CH2CHCH2)(CO)2* + CO*", "rev-vdW-DF2": [-0.88, 0.51, 7.7, 8.6, 9.2], "r²SCAN+rVV10": [-1.01, 0.5, 7.8, 8.7, 9.3], "optB88-vdW": [-0.86, 0.53, 7.5, 8.4, 9.1], "RPBE": [-1.22, 0.48, 8.0, 8.9, 9.4], "bonds_at_the_saddle": "Ir–C 2.60 Å", "log10_prefactor": 13.1}, {"step": "Ir(CH2CHCH2)(CO)3* + H* → Ir(CO)3* + CH3CHCH2*", "note": "Its top isn't a converged saddle, but is held where a learned potential's was.", "rev-vdW-DF2": [-0.2, 0.77, 5.9, 7.2, 8.2], "r²SCAN+rVV10": [-0.17, 0.87, 4.8, 6.3, 7.4], "optB88-vdW": [-0.24, 0.71, 6.6, 7.8, 8.7], "RPBE": [-0.54, 0.64, 7.3, 8.4, 9.2], "log10_prefactor": 14.0}, {"step": "Ir(CH2CHCH2)(CO)3* → Ir(CH2CHCH2)(CO)3(g)", "rev-vdW-DF2": [3.61, 3.61, -17.9, -11.3, -6.7], "r²SCAN+rVV10": [4.06, 4.06, -22.7, -15.3, -10.1], "optB88-vdW": [3.5, 3.5, -16.7, -10.3, -5.9], "RPBE": [1.69, 1.69, 2.6, 5.6, 7.7], "log10_prefactor": 20.4}], "Al(N(CH3)2)3*": [{"step": "Al(N(CH3)2)3* → Al(N(CH3)2)2* + N(CH3)2*", "values": "as above"}, {"step": "Al(N(CH3)2)3* → Al(N(CH3)2)3(g)", "rev-vdW-DF2": [2.97, 2.97, -11.6, -6.3, -2.5], "r²SCAN+rVV10": [3.18, 3.18, -13.9, -8.1, -4.1], "optB88-vdW": [3.14, 3.14, -13.5, -7.8, -3.8], "RPBE": [1.1, 1.1, 8.3, 10.2, 11.5], "log10_prefactor": 19.8}], "H2*": [{"step": "H2* → 2 H*, with no saddle by assumption", "values": "as above"}, {"step": "H2* → H2(g)", "values": "as above"}, {"step": "H2* → 2 H*", "rev-vdW-DF2": [-1.2, 0.11, 10.2, 10.4, 10.5], "r²SCAN+rVV10": [-1.43, 0.03, 11.0, 11.0, 11.1], "optB88-vdW": [-1.09, 0.13, 10.0, 10.2, 10.3], "RPBE": [-1.04, 0.21, 9.1, 9.5, 9.8], "bonds_at_the_saddle": "H–H 0.77 Å", "log10_prefactor": 11.3}], "CH2CHCH2*": [{"step": "CH2CHCH2* → CH2CHCH* + H*", "values": "as above"}], "CO*": [{"step": "CO* → CO(g)", "values": "as above"}, {"step": "CO* → C* + O*", "rev-vdW-DF2": [1.5, 2.81, -17.1, -12.0, -8.4], "r²SCAN+rVV10": [1.54, 3.0, -19.1, -13.7, -9.8], "optB88-vdW": [1.4, 2.82, -17.2, -12.1, -8.5], "RPBE": [2.09, 3.19, -21.1, -15.4, -11.3], "bonds_at_the_saddle": "C–O 1.79 Å", "log10_prefactor": 12.7}], "N(CH3)2*": [{"step": "N(CH3)2* → CH3NCH2* + H*", "values": "as above"}]}, "the_precursor_alone": {"about": "One dose and purge of the precursor on the clean face at 400 °C, in rev-vdW-DF2's simulation.", "gases_given_off_less_taken_up_per_nm2": {"CO(g)": 67, "C2H2(g)": 28, "H2(g)": 28, "Ir(CH2CHCH2)(CO)3(g)": -22, "CH3CHCH2(g)": 0.038}, "left_on_each_nm2": {"C2*": 5.6, "Ir*": 0.068}, "one_of_its_routes": "Ir(CH2CHCH2)(CO)3(g) → Ir(s) + 3/2 C2H2(g) + 3 CO(g) + H2(g)", "steps": [{"step": "Ir(CH2CHCH2)(CO)3(g) → Ir(CH2CHCH2)(CO)3*", "values": "as above"}, {"step": "Ir(CH2CHCH2)(CO)3* → Ir(CO)3* + CH2CHCH2*", "values": "as above"}, {"step": "Ir(CO)3* → Ir(CO)2* + CO*", "values": "as above"}, {"step": "Ir(CO)2* → Ir(CO)* + CO*", "values": "as above"}, {"step": "CH2CHCH2* → CH2CHCH* + H*", "values": "as above"}, {"step": "CH2CHCH* → CHCHCH* + H*", "values": "as above"}, {"step": "CHCHCH* → C2H2* + CH*", "values": "as above"}, {"step": "Ir(CO)* → Ir* + CO*", "values": "as above"}, {"step": "CO* → CO(g)", "times": "3", "values": "as above"}, {"step": "2 CH* → C2H2*", "times": "1/2", "values": "as above"}, {"step": "C2H2* → C2H2(g)", "times": "3/2", "rev-vdW-DF2": [2.75, 2.75, -11.4, -6.5, -3.0], "r²SCAN+rVV10": [3.1, 3.1, -15.1, -9.5, -5.6], "optB88-vdW": [2.6, 2.6, -9.8, -5.1, -1.8], "RPBE": [2.08, 2.08, -4.2, -0.5, 2.1], "log10_prefactor": 17.7}, {"step": "2 H* → H2*, with no saddle by assumption", "values": "as above"}, {"step": "H2* → H2(g)", "values": "as above"}, {"step": "Ir* → Ir(s)", "values": "as above"}]}, "by_thermodynamics": {"about": "Each reactant's most favourable overall reaction by itself or with the film, whatever its rate, among the calculated solids and this network's gases, by rev-vdW-DF2's free energy at 300 °C.", "Ir(CH2CHCH2)(CO)3": {"reaction": "2 IrAl(s) + Ir(CH2CHCH2)(CO)3(g) → Al2O3(s) + 3 Ir(s) + 19/4 C(s) + 5/4 CH4(g)", "electronic energy, and free energy at 200, 300 and 400 °C with each gas at 1 bar, in eV": {"rev-vdW-DF2": [-10.09, -9.28, -9.12, -8.95], "r²SCAN+rVV10": [-10.71, -9.9, -9.74, -9.56], "optB88-vdW": [-10.53, -9.72, -9.56, -9.38], "RPBE": [-6.9, -6.1, -5.93, -5.76]}, "agreement": "The functionals agree on the sign at 300 °C, where they differ by up to 3.81 eV, or 44% of its mean size."}, "Al(N(CH3)2)3": {"reaction": "4 IrAl(s) + [Al(N(CH3)2)3]2(g) → 6 AlN(s) + 4 Ir(s) + 3 C(s) + 9 CH4(g)", "electronic energy, and free energy at 200, 300 and 400 °C with each gas at 1 bar, in eV": {"rev-vdW-DF2": [-11.27, -16.69, -17.65, -18.59], "r²SCAN+rVV10": [-11.86, -17.29, -18.24, -19.18], "optB88-vdW": [-12.02, -17.44, -18.4, -19.34], "RPBE": [-10.54, -15.96, -16.92, -17.86]}, "agreement": "The functionals agree on the sign at 300 °C, where they differ by up to 1.48 eV, or 8% of its mean size."}, "H2": "none"}, "decomposition_in_the_gas": {"method": "Single points in Gaussian bases in our DFT code, on PBE0-D3(BJ) structures, for the single steps that a search with the learned potential OrbMol-v2 found likeliest. Saddles have transition-state theory's rates, and bonds that break without one a ceiling, from rejoining at every collision. The rates are for 10 Pa of the vapour in 100 Pa of N2, and are forward ones alone, so less is lost where the products rejoin. Surfaces, chains and routes of several steps aren't counted, and can be far faster. Against 5 measured rates of silanes' and aluminium alkyls' eliminations at high pressure, the rates were off by a mean factor of 18.1 in ωB97M-V, 19.8 in PBE0-D3(BJ) and 86.0 in r²SCAN-D4. As free-energy barriers, in ωB97M-V, 8 differences between them of over 0.2 eV (0.68 on average) were 29% off, and 100% had the right sign. So ωB97M-V missed our pass mark (tenfold, with differences under 50% off and 85% right in sign). No transition metal's rate was checked, nor the slowing at low pressure. These rates aren't in the simulation.", "Ir(CH2CHCH2)(CO)3": {"fastest_at_400_°C": "Ir(CH2CHCH2)(CO)3 → Ir(CH2CHCH2)(CO)2 + CO", "log10 of a ceiling on the calculated channels' forward rate per second at 200, 300 and 400 °C": {"ωB97M-V": [6.3, 6.6, 6.7], "PBE0-D3(BJ)": [5.6, 6.2, 6.6], "r²SCAN-D4": [5.3, 6.1, 6.5], "ωB97M(2)": [5.9, 6.4, 6.7], "CCSD(T)": [6.3, 6.7, 6.7]}}, "Al(N(CH3)2)3": {"fastest_at_400_°C": "Al(N(CH3)2)3 → AlH(N(CH3)2)2 + CH3NCH2", "doubts": ["These are the rates of the route through single Al(N(CH3)2)3 alone, and neither the vapour's rate nor a ceiling on it: at 300 °C it's mostly oligomers, which may decompose far faster by themselves.", "Some of these results are doubtful; see the notes after them."], "log10 of the calculated channels' forward rate per second at 200, 300 and 400 °C": {"ωB97M-V": [-10.5, -5.0, -1.2], "PBE0-D3(BJ)": [-9.6, -4.3, -0.5], "r²SCAN-D4": [-8.3, -3.2, 0.4], "ωB97M(2)": [-10.5, -5.0, -1.2], "CCSD(T)": [-10.8, -5.3, -1.4]}, "notes_on_the_results": {"doubts": ["The splitting of Al2(N(CH3)2)6 isn't counted as decomposition. In ωB97M-V, under 0.1% of the formula units in 10 Pa are single Al(N(CH3)2)3 at 100 °C, and 16.8% at 400 °C. The total lacks their reactions with each other, and the oligomers' own channels."]}}, "H2": {"fastest_at_400_°C": "H2 → 2 H", "log10 of a ceiling on the calculated channels' forward rate per second at 200, 300 and 400 °C": {"ωB97M-V": [-39.8, -31.6, -25.8], "PBE0-D3(BJ)": [-38.0, -30.1, -24.5], "r²SCAN-D4": [-39.4, -31.3, -25.6], "ωB97M(2)": [-39.8, -31.6, -25.8], "CCSD(T)": [-40.2, -31.9, -26.1]}}}}, "simulated_growth": {"about": "Simulated every 25 °C. Growth is the metal's atoms a nm² in the last cycle, and counts from 0.15. It's unlimited, as in chemical vapour deposition, if it's over 30 or if a dose of the precursor by itself still deposits over a quarter as much after 200 to 1,900 s of it, on the shared steps, which lack any traps or routes that this cycle's add. That deposit may then still be changing, by tenfold or more. What one reactant deposits otherwise is named at about that share, and etching is a net loss of the metal. Such rates assume an endless supply of gas. Self-limited growth needn't be saturated, since the cycle may clear the residues that stop a reactant by itself. A window is where growth is self-limited, the metal's share of the deposit is within 9 at.% of the film's, the precursor doesn't go on depositing with its residues, and no foreign solid is named. One is named only if it's favoured at the end of every dose (in unlimited growth, of the precursor's), among the elements and the incomplete set of compounds, nearly all binary, that were calculated. The face also has to hold over one atom a nm² of each of its foreign elements, even if only in whole ligands, so a solid may be favoured within a window too. Of several, the one that gains most for each of its atoms is named, though another may be more stable. Where the cycles swing, and no solid passes that test in all of them, one that passes it in over half of them is named. Wherever growth passed those tests as self-limited, up to five cycles were also run with the precursor's dose 100 times as long, and likewise with that of any co-reactant with Al or Zn. The precursor's part of a deposit is its metal, and that co-reactant's is all the rest. Unless that part was then under 4.5 atoms a nm², or under 7.5 times the usual growth, whole runs followed with the dose 10 and 100 times as long, and one that swings gives its mean. A rise from one length to the next is steep if each usual dose's length adds over 0.15 atoms a nm², and over a quarter of the usual growth. Growth doesn't count as self-limited where that part passes 45 atoms a nm² (80 for the precursor on a metal, with a co-reactant of Si or B, or with one of Al or Zn where the precursor alone deposits under 0.15) with or after a steep rise, even if it then levels off. Where the hundredfold dose gave under 45, but over 13.5 and over 22.5 times the usual growth, a dose 1,000 times as long was run too, which counts only if its own rise is steep. All those runs start from the clean face, which a longer dose can poison sooner, so a rise can be missed. The amounts are given up to 400 °C, and not for the further runs. All four functionals put every checked deposition from a halide, a carbonyl or RuO4 too far uphill, by about half of its enthalpy's mean size, so a lack of growth, or etching, may be false even where they agree.", "doubt": "Any metal from the precursor by itself grows at this compound face's rates, though it would soon cover the face, so such growth may be false. At 375 to 400 °C in rev-vdW-DF2; 375 to 400 °C in r²SCAN+rVV10; 400 °C in RPBE the deposit rises in step with the precursor's dose, though the precursor alone deposits almost nothing. That run has only the shared steps, and may crowd the precursor's own O, N or Si differently, so either result may be false. The precursor's carbon has no sink in the model's main runs, so any that stays shuts the face, and limits the growth by assumption. A lack of deposition by the precursor alone, or a window's upper end, is therefore no sign that it's stable. In the other limit, if its carbon can also become graphite with no barrier, which may be too easy, the precursor alone first goes on depositing at 275 °C in rev-vdW-DF2. Only bare C atoms and chains become graphite, so any other fragments can jam the face, and delay that by over 100 K. Growth counts as self-limited at 625 to 650 °C in RPBE, though it's unlimited at a lower temperature. Only thresholds tell the two apart, so it may still rise in step with the dose. At 250 to 300 °C in rev-vdW-DF2; 150 and 225 to 300 °C in r²SCAN+rVV10; 300 to 325 °C in optB88-vdW the cycles don't settle, but swing, and their mean is given. Such swings need the model's uniform layer, and may not be real.", "rev-vdW-DF2": {"outcomes": {"50 °C": "no growth of IrAl", "75 to 100 °C": "no growth of IrAl, with solid Al2O3 favoured", "125 °C": "self-limited growth, off the film's composition, with solid AlN favoured", "150 to 175 °C": "self-limited growth, off the film's composition, with solid C favoured", "200 to 250 °C": "self-limited growth, with solid C favoured", "275 to 350 °C": "self-limited growth", "375 °C": "growth; the deposit rises steeply with a longer dose of Ir(CH2CHCH2)(CO)3, to several layers", "400 °C": "growth, off the film's composition; the deposit rises steeply with a longer dose of Ir(CH2CHCH2)(CO)3, to several layers", "425 to 450 °C": "unlimited growth, off the film's composition, with solid C favoured", "475 to 525 °C": "unlimited growth, with solid C favoured", "550 °C": "unlimited growth, off the film's composition, with solid C favoured", "575 to 600 °C": "unlimited growth, off the film's composition, with solid C favoured; a dose converts or removes nearly all of the main solid within reach, so the amounts may depend on that assumed depth", "625 to 650 °C": "unlimited growth, off the film's composition, with solid C favoured; a dose converts or removes nearly all of the main solid within reach, so the amounts may depend on that assumed depth; the co-reactant by itself, from the clean face, goes on depositing its own metal"}, "°C": [100, 150, 200, 250, 300, 350, 400], "Ir in a cycle": [0.025, 1.0, 6.2, 7.7, 22], "Al in a cycle": [0, 0, 3.8, 6.4, 9.6, 36], "Ir from the precursor alone, with no sink for its carbon": [0.013, 0, 0, 0.018, 0.082, 0.068, 0.028], "Ir from the precursor alone, if its residues can form solids, and its carbon graphite, with no barrier": [0.013, 0, 0, 0.018, 4.1, 5.8, 23], "atoms from Al(N(CH3)2)3 alone, in one dose after a long exposure of the clean face": [0, 0, 0, 0.021, 0.016, 0.012, 0.093], "atoms a nm² in a cycle with longer doses of Ir(CH2CHCH2)(CO)3": {"325 °C": {"times as long": [1, 10, 100], "Ir": [6.9, 9.1, 52], "Al": [7.9, 10, 54]}, "350 °C": {"times as long": [1, 10, 100], "Ir": [7.7, 22, 180], "Al": [9.6, 25, 180]}, "375 °C": {"times as long": [1, 10, 100], "Ir": [10, 63, 560], "Al": [14, 72, 570]}, "400 °C": {"times as long": [1, 10, 100], "Ir": [22, 180, 1600], "Al": [36, 200, 1600]}}, "earlier_cycles_that_did_grow_where_the_last_doesn't,_if_ten_or_more": {"100 °C": 11}, "where_the_layer_swings_from_cycle_to_cycle_so_that_the_last_ones'_mean_is_given": "225 to 300 °C", "C left in broken ligands by its first dose": [1.1, 7.8, 11], "at_100_°C_where_the_cycles_give_no_growth": {"most_limiting_step": "Ir(CH2CHCH)* → Ir* + CH2CHCH*, in the dose and purge of Al(N(CH3)2)3. Its barrier on the bare face is 1.24 eV. Made ten times faster both ways, it raises the growth a few cycles later from 0.025 to 0.069, the most of 19 tried that pile up no residue. Over the last 20 of 200 more cycles the mean growth is 0.07 with that haste, and 0.024 without. It makes a bare adatom, which real growth may not need."}}, "r²SCAN+rVV10": {"outcomes": {"50 °C": "no growth of IrAl", "75 to 125 °C": "no growth of IrAl, with solid Al2O3 favoured", "150 °C": "self-limited growth, off the film's composition, with solid AlN favoured", "175 to 200 °C": "self-limited growth, off the film's composition, with solid C favoured", "225 °C": "self-limited growth, with solid C favoured", "250 °C": "self-limited growth, with solid AlN favoured", "275 °C": "self-limited growth, with solid C favoured", "300 to 350 °C": "self-limited growth", "375 to 400 °C": "growth; the deposit rises steeply with a longer dose of Ir(CH2CHCH2)(CO)3, to several layers", "425 to 650 °C": "unlimited growth, with solid C favoured"}, "°C": [100, 150, 200, 250, 300, 350, 400], "Ir in a cycle": [0, 0.54, 1.9, 3.0, 5.1, 7.3, 16], "Al in a cycle": [0, 0.042, 0.59, 3.0, 5.0, 7.8, 19], "Ir from the precursor alone, with no sink for its carbon": [0, 0.012, 0, 0.0068, 0.14, 0.1, 0.13], "Ir from the precursor alone, if its residues can form solids, and its carbon graphite, with no barrier": [0, 0.012, 0, 0.0068, 4.2, 5.1, 15], "atoms a nm² in a cycle with longer doses of Ir(CH2CHCH2)(CO)3": {"350 °C": {"times as long": [1, 10, 100], "Ir": [7.3, 16, 110], "Al": [7.8, 16, 68]}, "375 °C": {"times as long": [1, 10, 100], "Ir": [8.7, 40, 360], "Al": [9.7, 42, 180]}, "400 °C": {"times as long": [1, 10, 100], "Ir": [16, 120, 1100], "Al": [19, 120, 440]}}, "earlier_cycles_that_did_grow_where_the_last_doesn't,_if_ten_or_more": {"125 °C": 14}, "where_the_layer_swings_from_cycle_to_cycle_so_that_the_last_ones'_mean_is_given": "150 and 225 to 300 °C", "C left in broken ligands by its first dose": [3.4], "at_125_°C_where_the_cycles_give_no_growth": {"most_limiting_step": "Ir(CH2CHCH)* → Ir* + CH2CHCH*, in the dose and purge of Al(N(CH3)2)3. Its barrier on the bare face is 1.31 eV. Made ten times faster both ways, it raises the growth a few cycles later from 0.016 to 0.049, the most of 15 tried that pile up no residue. Over the last 20 of 200 more cycles the mean growth is 0.048 with that haste, and 0.017 without. It makes a bare adatom, which real growth may not need."}}, "optB88-vdW": {"outcomes": {"50 to 75 °C": "no growth of IrAl", "100 °C": "no growth of IrAl, with solid Al2O3 favoured", "125 to 175 °C": "self-limited growth, off the film's composition, with solid C favoured", "200 to 225 °C": "self-limited growth, with solid C favoured", "250 to 275 °C": "self-limited growth, off the film's composition", "300 to 350 °C": "self-limited growth", "375 °C": "self-limited growth, off the film's composition", "400 to 425 °C": "growth, off the film's composition; a dose converts or removes nearly all of the main solid within reach, so the amounts may depend on that assumed depth; the deposit rises steeply with a longer dose of Ir(CH2CHCH2)(CO)3, to several layers", "450 to 475 °C": "unlimited growth, off the film's composition, with solid C favoured; a dose converts or removes nearly all of the main solid within reach, so the amounts may depend on that assumed depth", "500 °C": "unlimited growth, off the film's composition, with solid C favoured", "525 °C": "unlimited growth, with solid C favoured", "550 °C": "unlimited growth, off the film's composition, with solid C favoured", "575 to 600 °C": "unlimited growth, off the film's composition, with solid C favoured; a dose converts or removes nearly all of the main solid within reach, so the amounts may depend on that assumed depth", "625 °C": "unlimited growth, off the film's composition, with solid C favoured; a dose converts or removes nearly all of the main solid within reach, so the amounts may depend on that assumed depth; the co-reactant by itself, from the clean face, goes on depositing its own metal", "650 °C": "the cycles deposit an excess of the co-reactant's metal, off the film's composition; a dose converts or removes nearly all of the main solid within reach, so the amounts may depend on that assumed depth; the co-reactant by itself, from the clean face, goes on depositing its own metal"}, "°C": [100, 150, 200, 250, 300, 350, 400], "Ir in a cycle": [0.035, 1.1, 3.8, 5.4, 6.9, 9.2], "Al in a cycle": [0, 0, 1.7, 5.3, 9.6, 19], "Ir from the precursor alone, with no sink for its carbon": [0.013, 0, 0, 0, 0.08, 0.12, 0], "Ir from the precursor alone, if its residues can form solids, and its carbon graphite, with no barrier": [0.013, 0, 0, 0, 0.083, 8.1], "atoms a nm² in a cycle with longer doses of Ir(CH2CHCH2)(CO)3": {"375 °C": {"times as long": [1, 10, 100], "Ir": [7.5, 17, 100], "Al": [22, 110]}, "400 °C": {"times as long": [1, 10, 100], "Ir": [9.2, 41, 160], "Al": [19, 53, 4.8]}}, "earlier_cycles_that_did_grow_where_the_last_doesn't,_if_ten_or_more": {"100 °C": 14}, "where_the_layer_swings_from_cycle_to_cycle_so_that_the_last_ones'_mean_is_given": "300 to 325 and 575 to 650 °C", "C left in broken ligands by its first dose": [0.3, 6.4, 10, 8.0], "at_100_°C_where_the_cycles_give_no_growth": {"most_limiting_step": "Ir(CH2CHCH)* → Ir* + CH2CHCH*, in the dose and purge of Al(N(CH3)2)3. Its barrier on the bare face is 1.24 eV. Made ten times faster both ways, it raises the growth a few cycles later from 0.036 to 0.12, the most of 13 tried that pile up no residue. Over the last 20 of 200 more cycles the mean growth is 0.12 with that haste, and 0.039 without. It makes a bare adatom, which real growth may not need."}}, "RPBE": {"outcomes": {"50 to 150 °C": "no growth of IrAl", "175 to 375 °C": "self-limited growth, off the film's composition", "400 to 425 °C": "growth, off the film's composition; the deposit rises steeply with a longer dose of Ir(CH2CHCH2)(CO)3, to several layers", "450 to 600 °C": "unlimited growth, off the film's composition, with solid C favoured", "625 to 650 °C": "self-limited growth, off the film's composition"}, "°C": [100, 150, 200, 250, 300, 350, 400], "Ir in a cycle": [0, 0.028, 4.2, 7.1], "Al in a cycle": [0, 0, 0, 0, 0.011, 0.084, 0.37], "Ir from the precursor alone, with no sink for its carbon": [0.014, 0, 0.019, 0, 0.06, 0.89, 0], "Ir from the precursor alone, if its residues can form solids, and its carbon graphite, with no barrier": [0.014, 0, 0.019, 0, 0.06, 1.9, 7.1], "atoms a nm² in a cycle with longer doses of Ir(CH2CHCH2)(CO)3": {"375 °C": {"times as long": [1, 10, 100], "Ir": [4.8, 13, 91], "Al": [0.19, 0.19, 0.2]}, "400 °C": {"times as long": [1, 10, 100], "Ir": [7.1, 35, 280], "Al": [0.37, 0.37, 0.38]}}, "C left in broken ligands by its first dose": [7.0], "at_150_°C_where_the_cycles_give_no_growth": {"left_on_each_nm2": {"Ir(CH2CHCH)*": 3.8, "Al(N(CH3)2)*": 3.4}, "most_limiting_step": "Ir(CH2CHCH)* → Ir* + CH2CHCH*, in the dose and purge of Al(N(CH3)2)3. Its barrier on the bare face is 1.46 eV. Made ten times faster both ways, it raises the growth a few cycles later from 0.028 to 0.23, the most of 17 tried that pile up no residue. Over the last 20 of 200 more cycles the mean growth is 0.23 with that haste, and 0.028 without. It makes a bare adatom, which real growth may not need."}}, "rev-vdW-DF2, if every adsorbate crowds every other": {"50 to 100 °C": "no growth of IrAl", "125 °C": "self-limited growth, off the film's composition", "150 °C": "self-limited growth, off the film's composition, with solid AlN favoured", "175 °C": "self-limited growth, off the film's composition, with solid C favoured", "200 to 300 °C": "self-limited growth, off the film's composition", "325 °C": "self-limited growth", "350 °C": "growth; the deposit rises steeply with a longer dose of Ir(CH2CHCH2)(CO)3, to several layers", "375 to 400 °C": "growth, off the film's composition; the deposit rises steeply with a longer dose of Ir(CH2CHCH2)(CO)3, to several layers", "425 to 575 °C": "unlimited growth, with solid C favoured", "600 to 650 °C": "unlimited growth, off the film's composition, with solid C favoured"}}, "one_simulated_cycle": {"about": "Cycle 11 of rev-vdW-DF2's simulation at 325 °C, on each nm². Only the largest amounts are given.", "doses": [{"dose": "Ir(CH2CHCH2)(CO)3", "gases_given_off_less_taken_up": {"CO(g)": 21, "H2(g)": 7.8, "Ir(CH2CHCH2)(CO)3(g)": -6.9, "C2H2(g)": 3.4, "CH3CHCH2(g)": 0.052}, "left_after_its_purge": {"CHCHCH*": 3.9, "Al*": 1.7, "Al(CH2CHCH2)*": 0.67}, "change_in_solids": {"IrAl(s)": 7.4, "IrAl3(s)": -0.42, "Ir2Al9(s)": -0.021}}, {"dose": "Al(N(CH3)2)3", "gases_given_off_less_taken_up": {"CH3NCH2(g)": 18, "H2(g)": 16, "Al(N(CH3)2)3(g)": -5.8, "C2H2(g)": 1.5, "[Al(N(CH3)2)3]2(g)": -1.4, "HCN(g)": 0.84, "Al(CH2CHCH2)(N(CH3)2)2(g)": 0.64}, "left_after_its_purge": {"Al*": 4.5, "Al(N(CH3)2)*": 4.3, "C2*": 4.0, "CHCHCH*": 0.76, "CN*": 0.62, "AlH*": 0.18}, "change_in_solids": {"IrAl(s)": -0.55, "IrAl3(s)": 0.48, "Ir2Al9(s)": 0.036}}, {"dose": "H2", "gases_given_off_less_taken_up": {"H2(g)": -9.0, "HCN(g)": 4.8, "CH4(g)": 4.3, "C2H4(g)": 4.1, "CH3CHCH2(g)": 0.7, "HN(CH3)2(g)": 0.12, "CH3NCH2(g)": 0.018}, "left_after_its_purge": {"Al*": 5.0, "AlH*": 3.2}, "change_in_solids": {"IrAl(s)": -0.37, "IrAl3(s)": 0.36}}]}, "simulated_window_up_to_400_°C": {"rev-vdW-DF2": "275 to 350 °C", "optB88-vdW": "300 to 350 °C", "RPBE": "none", "rev-vdW-DF2, if every adsorbate crowds every other": "325 °C", "what the precursor's own deposition leaves of each window if its carbon can also become graphite with no barrier": {"rev-vdW-DF2": "275 °C", "optB88-vdW": "300 °C"}, "caveat": "Within rev-vdW-DF2's window, a long dose of the precursor by itself favours solid C. It might go on decomposing on that solid, which the model can't show, so a real window may end far lower.", "solids_within_a_cycle": "At 325 °C rev-vdW-DF2 favours solid C after Ir(CH2CHCH2)(CO)3, by 1.86 eV an atom; and C after Al(N(CH3)2)3, by 1.44 eV an atom. The model keeps such atoms on top, for another dose to remove, so a real film may be less pure, or that solid.", "self-limited growth, without the window's other conditions": {"rev-vdW-DF2": "125 to 350 °C", "optB88-vdW": "125 to 375 °C", "RPBE": "175 to 375 °C"}}}